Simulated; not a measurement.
{"compound": "Dy(C17H29)2(BH4)", "formula": "C34H62BDy", "g_per_mol": 644.2, "ligands_with_charges_guessed_from_their_bond_lengths": {"C17H29": "CC(C)(C)c1cc(C(C)(C)C)[c-](C(C)(C)C)c1, bound by 5 C", "BH4": "[BH4-], bound by 1 B and 2 H"}, "crystal": "The start is a measured structure (at 150 K, Jaroschik et al., 2007, doi:10.1021/om0700213; COD 4073030). As it's used here, it's in C2/c and is made of molecules, with 2 C34H62BDy in a primitive cell.", "method": "Plane-wave PAW DFT in VASP 6.6.1, at 520 eV, without spin–orbit coupling. rev-vdW-DF2 relaxed the crystal, with its cell and in its starting symmetry unless a mode at Γ proved clearly unstable, and the free molecule. r²SCAN-D4, r²SCAN+rVV10 and, in all but the dearest crystals, PBE0-D4 are single points on those structures. The compound is taken to stay this crystal and to evaporate whole: melting, other crystal forms, the loss of a ligand and decomposition weren't calculated, so a value doesn't show that it can be sublimed. Each molecule is in a cube that keeps it over 9 Å from its images, with a dipole correction. The crystal's k-mesh is 2×2×1 for its energies, in a primitive cell of 9.6×9.6×19.9 Å, and repeats over at least 10.5 Å for its relaxation. PBE0's exact exchange is cut off at 7 Å in both phases. No larger or smaller molecule was tried in the vapour. Its vibrations weren't calculated, so it has no vapour pressure, and the crystal's stability is untested.", "known_errors": ["In a check against measurements, rev-vdW-DF2 met our marks for enthalpies and temperatures, but missed our mark for changes between like compounds. They're mostly halides, carbonyls, cyclopentadienyls and β-diketonates, with no amide or alkoxide. Some vibrations, single points and gases' shapes were redone after its first scores.", "On 69 measured crystals the enthalpy's mean error was 13% in rev-vdW-DF2, 13% in r²SCAN-D4, 19% in r²SCAN+rVV10 and 11% in PBE0-D4, with biases of +8%, +3%, +17% and +3%. Part of that is the measurements', as two of one compound differ by 13% on average, in the 39 that have several. In rev-vdW-DF2 the change between 92 like pairs was off by 14 kJ/mol (81% of its mean size), with the right sign in 40 of the 53 changes of 10 kJ/mol or more.", "On 29, the kelvins at which a measured pressure is reached were off by 8%, 12%, 8% and 12%, in that order of methods, and the pressures by a mean 1.0, 1.6, 1.0 and 1.7 powers of ten. For the 16 metal-organics, hypothetical packings included, log10 of the calculated pressure over the measured one averaged +1.2, +1.9, +0.1 and +2.4, and 9 M(acac)3's entropies of sublimation were 12 to 20% too high, which r²SCAN+rVV10's high enthalpies offset.", "Hypothetical packings were off by 24% in 25 enthalpies and 15% in 6 temperatures, in rev-vdW-DF2. The worst temperature, ZrBr4's, was off by -44%.", "A second DFT program, our DFT code, repeated 44 early crystals' static energies on the same structures. It differed by a mean 1.5% in r²SCAN+rVV10, but was always lower in rev-vdW-DF2: by 4 to 7% for compounds with carbon, and by up to 18% for halides.", "In small crystals, 680 eV (six tested) or finer grids (five) moved the static energies by 0.6% at most. Another 3 Å on the least vacuum and the mesh's least repeat (eleven) moved them by up to 0.3%, or 2% in SbI3. A larger cell for the vibrations moved six crystals' entropies by up to 1.6%, and their lowest optical modes by up to 7%, but in 39 whose first cell had forces of over 0.04 eV/Å it moved the entropy by up to 6%, and in 17 of those a low mode by 10 to 58%. ", "For a random 30 early molecules of over 35 atoms, a longer search of the gas's shapes, from another seed, gained at most 0.6 kJ/mol (0.3% of the static energy). "], "spin": {"net_unpaired_electrons": "0", "about": "No other spin of the crystal's own molecule was calculated. The 4f shell of Dy is held in the core, and isn't counted."}, "sublimation": [{"change": "Dy(C17H29)2(BH4), crystal → Dy(C17H29)2(BH4), gas", "static_energy_kJ_per_mol": {"rev-vdW-DF2": 166.9, "r²SCAN-D4": 135.7, "r²SCAN+rVV10": 165.5, "PBE0-D4": 130.4, "range": "36.5 kJ/mol, 24% of their mean size"}, "enthalpy_at_298_K_kJ_per_mol_guessed_as_2RT_less": {"rev-vdW-DF2": 161.9, "r²SCAN-D4": 130.7, "r²SCAN+rVV10": 160.6, "PBE0-D4": 125.5, "range": "36.4 kJ/mol, 25% of their mean size"}}], "parts_of_the_first_static_energy_kJ_per_mol": {"parting_the_rigid_molecules_in_rev-vdW-DF2": 173.9, "their_relaxing_in_the_gas_in_rev-vdW-DF2": -7.0, "the_D4_term_of_r²SCAN-D4": 104.9, "the_D4_term_of_PBE0-D4": 158.8}, "in_rev-vdW-DF2": {"mean_bonds_Å": {"measured": {"Dy–C": 2.682, "Dy–B": 2.659}, "relaxed_crystal": {"Dy–C": 2.68, "Dy–B": 2.656}, "gas": {"Dy–C": 2.676, "Dy–B": 2.672}}, "crystal": {"density_g_per_cm3": 1.324, "short_contacts_between_molecules_Å": {"H···H": 2.02, "B···H": 2.81, "C···H": 2.98}, "space_group": "C2/c", "hall_symbol": "-C 2yc", "cell_Å_and_degrees": [10.401, 16.046, 19.927, 90.0, 103.626, 90.0], "fractional_sites": "Dy 0.5000 0.6572 0.2500; C 0.7185 0.7785 0.1112; C 0.1563 0.1488 0.0417; C 0.2470 0.1380 0.1688; C 0.1791 0.8532 0.0852; C 0.2998 0.8814 0.2057; C 0.6087 0.2861 0.1848; C 0.7196 0.0160 0.0764; C 0.6184 0.0731 0.1660; C 0.5788 0.1406 0.0484; C 0.6596 0.6908 0.1115; C 0.2285 0.8122 0.1570; C 0.6829 0.0987 0.1069; C 0.4576 0.7638 0.1472; C 0.4296 0.6284 0.1153; C 0.5210 0.6951 0.1241; C 0.3249 0.7417 0.1500; C 0.8066 0.1551 0.1284; B 0.5000 0.4917 0.2500; H 0.7304 0.8103 0.1613; H 0.6551 0.8177 0.0714; H 0.3170 0.2749 0.0999; H 0.2576 0.1431 0.0341; H 0.1133 0.0857 0.0391; H 0.5973 0.6855 0.9987; H 0.2159 0.0722 0.1650; H 0.2435 0.1613 0.2207; H 0.3522 0.1404 0.1669; H 0.2626 0.8826 0.0689; H 0.1055 0.9021 0.0875; H 0.6338 0.3081 0.0450; H 0.2270 0.9288 0.2119; H 0.3769 0.9130 0.1854; H 0.3465 0.8568 0.2572; H 0.5463 0.2398 0.1521; H 0.5470 0.3411 0.1875; H 0.6390 0.2606 0.2374; H 0.7936 0.9804 0.1141; H 0.7571 0.0262 0.0297; H 0.6297 0.9773 0.0616; H 0.5294 0.0351 0.1447; H 0.5877 0.1262 0.1931; H 0.6868 0.0344 0.2041; H 0.6227 0.1596 0.0056; H 0.5336 0.1961 0.0655; H 0.4984 0.0959 0.0282; H 0.4987 0.8262 0.1563; H 0.4491 0.5659 0.0990; H 0.5413 0.4509 0.3018; H 0.9080 0.0377 0.2589"}, "gas": {"Dy(C17H29)2(BH4)": {"search": "The learned potential OrbMol-v2 relaxed 40 shaken starts, with any groups turned, and no other isomer tried. DFT relaxed the shape that it has in the crystal's start, and the potential's lowest. They ended within 0.3 kJ/mol.", "ligand_atoms_at_bonding_distance": "Dy has 1 B and 10 C and 2 H", "dipole_D": 3.82, "structure_Å": "Dy -0.451 0.090 0.181; C -1.875 -2.779 -1.120; C -0.149 -3.113 -2.911; C -2.435 -2.313 -3.520; C 2.877 2.571 1.815; C 1.497 2.499 3.896; C 0.419 3.068 1.705; C 1.711 1.975 -4.129; C 2.908 1.215 -2.092; C 1.749 3.389 -2.056; C -3.321 2.629 -2.162; C -1.505 3.893 -1.088; C -1.507 3.503 -3.584; C 3.248 -2.959 2.138; C 2.934 -2.374 -0.254; C 1.419 -4.018 0.784; C -1.634 -1.646 4.152; C -1.562 -3.284 2.319; C 0.236 -3.250 4.095; C -1.327 -2.244 -2.452; C 1.498 2.210 2.383; C 1.642 1.950 -2.583; C -1.797 2.872 -2.204; C 2.176 -2.707 1.050; C -0.671 -2.382 3.195; C 0.412 -0.264 -2.279; C -1.769 0.303 -2.090; C 1.886 -0.192 1.357; C 0.120 0.025 2.752; C -0.896 -0.798 -2.265; C 1.182 0.741 2.151; C 0.369 1.172 -2.185; C -1.036 1.531 -2.081; C 1.320 -1.507 1.507; C 0.196 -1.365 2.418; B -2.890 0.574 1.160; H -1.117 -2.684 -0.320; H -2.129 -3.852 -1.181; H -2.776 -2.230 -0.805; H -0.483 -4.152 -3.064; H 0.268 -2.744 -3.861; H 0.662 -3.131 -2.167; H -2.074 -1.916 -4.481; H -3.318 -1.728 -3.220; H -2.754 -3.357 -3.672; H 2.926 2.419 0.726; H 3.668 1.962 2.281; H 3.101 3.632 2.013; H 1.733 3.560 4.082; H 0.516 2.285 4.345; H 2.250 1.881 4.411; H -0.573 2.895 2.150; H 0.358 2.835 0.624; H 0.646 4.146 1.776; H 2.628 2.490 -4.461; H 0.849 2.492 -4.571; H 1.728 0.949 -4.528; H 3.025 0.222 -2.550; H 2.899 1.089 -1.000; H 3.799 1.803 -2.361; H 0.962 4.045 -2.443; H 2.714 3.817 -2.373; H 1.719 3.424 -0.957; H -3.636 2.153 -1.223; H -3.658 2.008 -3.007; H -3.835 3.601 -2.239; H -0.443 4.140 -0.992; H -1.866 3.515 -0.119; H -2.047 4.830 -1.300; H -2.170 4.370 -3.738; H -1.704 2.776 -4.389; H -0.474 3.854 -3.689; H 2.798 -3.216 3.106; H 3.865 -2.059 2.283; H 3.910 -3.788 1.835; H 3.513 -3.255 -0.575; H 3.646 -1.546 -0.129; H 2.240 -2.109 -1.063; H 0.937 -4.422 1.681; H 2.132 -4.779 0.428; H 0.653 -3.894 0.005; H -2.315 -0.972 3.612; H -1.089 -1.066 4.913; H -2.246 -2.394 4.680; H -2.090 -4.008 2.962; H -1.000 -3.853 1.572; H -2.325 -2.683 1.801; H 0.883 -2.613 4.718; H 0.877 -3.934 3.527; H -0.389 -3.862 4.766; H 1.317 -0.838 -2.457; H -2.849 0.229 -2.002; H 2.797 0.021 0.805; H -0.633 0.463 3.400; H -3.861 0.726 0.452; H -3.113 0.658 2.348; H -2.387 -0.559 0.922; H -2.021 1.434 0.848"}}}, "run_times": ["r²SCAN single point on a molecule, to choose its spin, in VASP (98 atoms): 104 s on 32 vCPUs (Intel Xeon).", "rev-vdW-DF2 relaxation of a crystal and its cell in VASP (196 atoms): 3,616 s on 16 vCPUs (AMD EPYC).", "single points on a crystal, up to r²SCAN+rVV10, in VASP (196 atoms): 759 s on 16 vCPUs (Intel Xeon).", "single points on a crystal, up to PBE0, in VASP (196 atoms): 3,916 s on 16 vCPUs (AMD EPYC).", "rev-vdW-DF2 single point on a molecule in its crystal's shape, in VASP (98 atoms): 150 s on 32 vCPUs (AMD EPYC).", "a search of a molecule's shapes, with the learned potential OrbMol-v2 (98 atoms): 791 s on 8 vCPUs (AMD EPYC).", "rev-vdW-DF2 relaxation of a molecule in VASP, 2 runs (98 atoms): 768 to 975 s each on 32 vCPUs (AMD EPYC).", "single points on a molecule, up to r²SCAN+rVV10, in VASP (98 atoms): 519 s on 32 vCPUs (AMD EPYC).", "single points on a molecule, up to PBE0, in VASP (98 atoms): 1,232 s on 32 vCPUs (AMD EPYC)."]}